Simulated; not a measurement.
{"material": "amorphous SiO₂/largely crystalline HfO₂ with an oxide layer of 50% Dy and 50% Ga", "family": "dipole layers between amorphous silica and largely crystalline hafnia", "design": {"dopant": "Ga", "codopant": "Dy", "share": 50}, "added_cations_1e14_per_cm2": {"Dy": 3.63, "Ga": 3.63}, "method": "Learned potentials made this structure. NEP89 quenched the two films, and PET-MAD relaxed them, and then, with every mass set to 25 u, melted the middle of the stack at 5000 K, held it at 3200 K for 4.5 ps, cooled it to 1400 K in 9 ps and then to 100 K, and relaxed it. r²SCAN in our DFT code at 500 eV (PAW, Γ point, dipole correction) then relaxed it for up to 12 steps, towards 0.12 eV/Å. Atoms tagged 0 stayed where the potentials put them, and those tagged 2 moved as one body. The undoped stacks' and crystalline oxides' values were calculated beforehand in our DFT code, with the same PAW files. A threshold shift is the vacuum step of a blank, which is the same stack with a layer of HfO₂, less this stack's. The learned potential is poor for open 4f shells, so it melted Y in place of Dy, and only the DFT relaxation tells the two apart. There Dy is trivalent, with its 4f electrons held in the core, so their levels are left out of the gap.", "check_against_measurements": "This method missed its check: for six elements, differences between mean shifts were 0.32 V off, where 0.25 was allowed and predicting no change gives 0.44. That supports a large change's direction, and not its size. The other quantities are unchecked. Measured with Dy alone, in other stacks: about −0.25 V from a 1 nm cap, of which an unknown share reached the interface (Van Elshocht et al., Journal of Vacuum Science and Technology B 27, 209, 2009). No measured shift was compared for Ga.", "limits": "There is no silicon channel, gate metal or fixed charge, and the layer was put at the interface by hand. The potentials have no explicit long-range electrostatics. PET-MAD's energies favour large dipoles more than r²SCAN's do, so it probably exaggerates differences between layers. The slab's free faces can set its gap. The melt's height is fixed by an assumed volume for each oxide, which the added thickness mostly repeats.", "note": "This is one small glass. Its step scatters from glass to glass by 0.6 to 1.2 V, depending on the layer, so only the mean of many is a prediction. A state's shares are as our DFT code divides it among the atoms, and another division would give other shares.", "caution": "Some of these results are doubtful; see the notes after them.", "zero_of_the_shifts": "The blank only adds HfO₂ to HfO₂, which should shift nothing, yet its vacuum step lies 0.26 ± 0.05 V from that of the stack with no layer, for an unknown cause. So the zero of these shifts is unsure by about that much, and those from the blank were mostly more negative than the measured ones. This layer's mean shift is negative from the blank and positive from the stack with no layer, so the calculation doesn't show which way it moves a threshold.", "threshold_shift_of_all_cells_V": {"mean": -0.204, "standard_error": 0.069, "cells": 127, "mean_from_the_stack_with_no_layer": 0.061}, "r2SCAN": {"vacuum_step_hafnia_less_silica_eV": 0.2, "slab_gap_eV": 3.808, "highest_filled_state_shares": {"Si": 0.0, "O": 0.96, "Hf": 0.03, "Dy": 0.0, "Ga": 0.01}, "lowest_empty_state_shares": {"Si": 0.18, "O": 0.64, "Hf": 0.02, "Dy": 0.06, "Ga": 0.09}, "threshold_shift_V": -1.728, "largest_force_left_eV_per_angstrom": 0.062, "dopants": {"Dy": {"effective_coordination_number": 4.64, "oxygen_bond_angstrom": 2.237, "share_of_its_oxygens_on_Si": 0.23, "share_of_its_oxygens_on_Hf": 0.69}, "Ga": {"effective_coordination_number": 4.22, "oxygen_bond_angstrom": 1.876, "share_of_its_oxygens_on_Si": 0.24, "share_of_its_oxygens_on_Hf": 0.76}}, "Si_O_Si_bridges": 44, "oxygens_on_one_Si": 8, "O_O_bonds": 0}, "structure_from_the_learned_potentials": {"cell_angstrom": [10.5, 10.5, 29.0], "elements": "Si O O O O O O O O O Si O Si O O Si Si Si O O O O Si O O O O O Si O O Si O O O Si Si O O O O O O O O Si O Si O O Si Si Si O Si Si Si Si O O Si O O Si O O O Si O O Si O O O Hf Hf Hf O O Hf Hf O O O O Hf O O O Hf O O Hf O O O Hf O O Hf Hf Hf O Hf O O O O Hf O Hf O O O Hf Hf O O O O Hf O Hf O Hf O O O O Hf O O O O O O O Hf O O O O Hf Hf O O O Dy O Dy Ga O Dy O Dy O O Ga O O O Ga O Ga", "tags": "10111111100010110000100100100100111111000100100010111111100011001100011121121111111122221112121212122121122122222111212221212212122211211121122211111111111111111111", "positions_angstrom": [[6.87, 4.227, 11.789], [1.604, 3.578, 8.805], [9.082, 1.705, 9.596], [9.316, 3.479, 13.971], [7.862, 5.472, 12.2], [8.139, 9.866, 10.211], [7.042, 10.398, 12.778], [5.94, 4.638, 10.512], [5.635, 9.331, 10.748], [5.848, 6.997, 9.168], [1.526, 3.075, 7.272], [8.261, 9.441, 5.54], [9.256, 2.362, 11.04], [1.726, 1.472, 7.206], [9.964, 6.861, 12.146], [0.723, 7.808, 11.875], [8.939, 3.014, 6.187], [4.393, 4.19, 7.214], [9.164, 0.213, 7.664], [5.529, 4.785, 6.155], [4.031, 0.87, 10.602], [5.599, 0.946, 6.369], [9.341, 0.075, 6.046], [0.324, 9.301, 12.506], [7.541, 5.536, 7.725], [2.897, 3.779, 6.608], [2.618, 2.946, 11.091], [0.413, 10.182, 5.784], [8.28, 0.438, 8.984], [2.109, 7.237, 12.545], [4.138, 5.215, 8.446], [7.196, 8.347, 6.173], [1.717, 5.259, 10.998], [7.644, 8.079, 12.004], [0.93, 0.087, 10.256], [0.654, 0.272, 11.841], [1.582, 9.244, 9.6], [6.203, 4.023, 13.252], [1.435, 9.415, 8.024], [3.192, 10.084, 6.136], [8.231, 4.339, 5.483], [9.79, 1.147, 12.037], [5.116, 2.912, 7.909], [6.744, 0.899, 8.699], [8.413, 6.704, 9.906], [7.1, 5.345, 6.165], [7.702, 2.66, 7.21], [7.386, 6.855, 8.669], [3.083, 9.008, 10.147], [7.171, 6.848, 5.485], [1.436, 3.787, 10.396], [4.966, 5.751, 9.759], [3.261, 1.652, 11.772], [7.818, 2.972, 11.434], [4.386, 9.948, 9.954], [8.483, 6.799, 11.518], [7.087, 9.504, 11.437], [1.708, 10.411, 6.768], [7.702, 8.119, 7.702], [9.097, 1.572, 5.395], [10.438, 2.746, 14.854], [3.794, 0.539, 17.483], [4.488, 10.1, 8.365], [6.295, 1.896, 7.507], [0.794, 7.996, 10.261], [2.017, 0.85, 12.457], [5.653, 8.899, 6.19], [4.717, 10.113, 6.756], [10.487, 3.394, 6.698], [10.45, 3.43, 10.915], [2.873, 5.862, 11.973], [4.039, 6.322, 10.938], [4.543, 6.079, 23.605], [0.78, 6.048, 19.991], [6.921, 4.372, 19.452], [5.982, 9.582, 22.078], [2.498, 0.537, 19.349], [6.64, 6.536, 14.951], [3.448, 8.069, 17.308], [7.388, 0.682, 19.472], [2.122, 7.68, 19.295], [8.837, 8.632, 15.71], [6.436, 2.476, 20.09], [8.523, 3.374, 18.69], [2.101, 6.081, 23.554], [0.731, 2.582, 22.073], [9.794, 9.581, 23.605], [4.867, 0.832, 21.787], [8.921, 0.722, 18.142], [8.171, 2.192, 16.834], [8.699, 9.307, 19.618], [10.116, 7.832, 21.79], [4.904, 9.272, 17.882], [4.868, 7.83, 21.792], [0.417, 5.321, 17.342], [10.117, 4.332, 21.789], [0.157, 7.282, 16.151], [2.101, 2.582, 23.546], [6.61, 7.941, 17.779], [8.647, 4.33, 23.182], [5.984, 2.581, 22.083], [7.905, 4.968, 14.68], [9.794, 6.081, 23.605], [7.566, 7.644, 19.507], [9.4, 6.056, 15.233], [4.867, 4.33, 21.791], [2.143, 0.829, 21.591], [7.644, 1.014, 15.263], [0.732, 6.082, 22.079], [2.101, 9.585, 23.552], [3.395, 4.329, 23.179], [7.352, 2.584, 23.561], [7.395, 4.327, 21.598], [3.598, 2.307, 19.439], [2.769, 4.179, 19.508], [10.139, 4.638, 18.98], [7.395, 0.837, 21.598], [0.937, 3.185, 19.707], [7.394, 7.831, 21.597], [4.542, 9.58, 23.602], [3.395, 0.83, 23.176], [0.986, 9.631, 20.025], [5.981, 6.08, 22.081], [1.908, 6.296, 15.519], [3.396, 7.83, 23.18], [7.352, 9.585, 23.552], [6.107, 9.628, 19.75], [2.145, 4.333, 21.592], [5.337, 4.159, 18.325], [8.646, 7.831, 23.181], [9.795, 2.58, 23.602], [10.116, 0.831, 21.787], [2.802, 3.757, 17.442], [3.48, 9.316, 19.485], [4.542, 2.579, 23.605], [7.327, 3.869, 16.163], [3.542, 10.104, 14.606], [4.61, 2.544, 17.506], [7.352, 6.082, 23.554], [6.352, 1.346, 17.77], [6.16, 6.187, 20.052], [2.144, 7.831, 21.596], [0.732, 9.581, 22.077], [8.647, 0.831, 23.181], [1.483, 3.314, 14.879], [3.259, 6.086, 19.33], [0.422, 8.081, 18.019], [1.906, 0.418, 15.763], [3.476, 5.027, 13.209], [8.95, 10.228, 14.22], [10.212, 9.83, 18.598], [10.029, 2.759, 16.429], [5.5, 0.564, 14.512], [0.12, 1.108, 14.566], [3.297, 7.98, 15.133], [4.334, 2.018, 12.9], [1.222, 8.848, 15.364], [1.732, 4.591, 16.202], [8.54, 5.924, 19.176], [1.169, 0.384, 17.856], [5.662, 9.237, 15.835], [7.09, 7.971, 15.948], [4.635, 2.64, 15.436], [4.476, 3.614, 13.863]]}, "structure_after_r2SCAN": {"cell_angstrom": [10.5, 10.5, 29.0], "elements": "Si O O O O O O O O O Si O Si O O Si Si Si O O O O Si O O O O O Si O O Si O O O Si Si O O O O O O O O Si O Si O O Si Si Si O Si Si Si Si O O Si O O Si O O O Si O O Si O O O Hf Hf Hf O O Hf Hf O O O O Hf O O O Hf O O Hf O O O Hf O O Hf Hf Hf O Hf O O O O Hf O Hf O O O Hf Hf O O O O Hf O Hf O Hf O O O O Hf O O O O O O O Hf O O O O Hf Hf O O O Dy O Dy Ga O Dy O Dy O O Ga O O O Ga O Ga", "tags": "10111111100010110000100100100100111111000100100010111111100011001100011121121111111122221112121212122121122122222111212221212212122211211121122211111111111111111111", "positions_angstrom": [[6.808, 4.262, 11.76], [1.604, 3.578, 8.805], [9.052, 1.739, 9.56], [9.163, 3.671, 13.835], [7.783, 5.526, 12.155], [8.124, 9.871, 10.201], [7.007, 10.474, 12.734], [5.88, 4.651, 10.48], [5.587, 9.393, 10.743], [5.848, 6.997, 9.168], [1.526, 3.075, 7.272], [8.261, 9.441, 5.54], [9.203, 2.43, 10.996], [1.726, 1.472, 7.206], [9.909, 6.921, 12.132], [0.652, 7.884, 11.849], [8.939, 3.014, 6.187], [4.393, 4.19, 7.214], [9.164, 0.213, 7.664], [5.529, 4.785, 6.155], [3.953, 0.939, 10.542], [5.599, 0.946, 6.369], [9.341, 0.075, 6.046], [0.261, 9.378, 12.452], [7.541, 5.536, 7.725], [2.897, 3.779, 6.608], [2.577, 3.049, 11.085], [0.413, 10.182, 5.784], [8.28, 0.438, 8.984], [2.056, 7.338, 12.482], [4.138, 5.215, 8.446], [7.196, 8.347, 6.173], [1.658, 5.352, 10.924], [7.56, 8.105, 11.961], [0.879, 0.146, 10.21], [0.591, 0.345, 11.794], [1.538, 9.287, 9.603], [6.11, 4.099, 13.2], [1.435, 9.415, 8.024], [3.192, 10.084, 6.136], [8.231, 4.339, 5.483], [9.726, 1.213, 11.983], [5.116, 2.912, 7.909], [6.744, 0.899, 8.699], [8.426, 6.72, 9.886], [7.1, 5.345, 6.165], [7.702, 2.66, 7.21], [7.386, 6.855, 8.669], [3.035, 9.058, 10.162], [7.171, 6.848, 5.485], [1.39, 3.86, 10.378], [4.933, 5.78, 9.755], [3.206, 1.729, 11.728], [7.755, 3.021, 11.366], [4.336, 9.997, 9.955], [8.435, 6.847, 11.5], [7.044, 9.55, 11.423], [1.708, 10.411, 6.768], [7.702, 8.119, 7.702], [9.097, 1.572, 5.395], [10.29, 2.971, 14.735], [3.599, 0.79, 17.394], [4.488, 10.1, 8.365], [6.295, 1.896, 7.507], [0.722, 8.048, 10.231], [1.944, 0.946, 12.399], [5.653, 8.899, 6.19], [4.717, 10.113, 6.756], [10.487, 3.394, 6.698], [10.393, 3.503, 10.86], [2.803, 5.958, 11.919], [3.988, 6.393, 10.892], [4.302, 6.353, 23.444], [0.586, 6.274, 19.818], [6.712, 4.642, 19.29], [5.74, 9.856, 21.917], [2.271, 0.817, 19.226], [6.488, 6.747, 14.811], [3.211, 8.348, 17.233], [7.182, 0.949, 19.327], [1.92, 7.947, 19.166], [8.639, 8.83, 15.653], [6.173, 2.748, 19.906], [8.31, 3.619, 18.546], [1.86, 6.355, 23.392], [0.49, 2.855, 21.912], [9.552, 9.854, 23.443], [4.626, 1.106, 21.626], [8.756, 1.016, 18.045], [8.007, 2.443, 16.709], [8.47, 9.57, 19.453], [9.874, 8.105, 21.629], [4.69, 9.532, 17.817], [4.627, 8.104, 21.63], [0.252, 5.583, 17.194], [9.876, 4.606, 21.628], [-0.012, 7.532, 16.026], [1.86, 2.855, 23.385], [6.387, 8.188, 17.665], [8.406, 4.603, 23.02], [5.743, 2.854, 21.922], [7.769, 5.2, 14.565], [9.552, 6.354, 23.443], [7.37, 7.889, 19.372], [9.273, 6.286, 15.07], [4.626, 4.603, 21.629], [1.901, 1.102, 21.43], [7.525, 1.209, 15.166], [0.491, 6.355, 21.917], [1.86, 9.858, 23.39], [3.154, 4.602, 23.018], [7.111, 2.857, 23.399], [7.154, 4.6, 21.436], [3.362, 2.619, 19.314], [2.495, 4.478, 19.365], [9.918, 4.884, 18.806], [7.153, 1.11, 21.436], [0.687, 3.433, 19.552], [7.153, 8.104, 21.436], [4.301, 9.854, 23.441], [3.154, 1.103, 23.015], [0.759, 9.907, 19.871], [5.74, 6.353, 21.919], [1.748, 6.563, 15.372], [3.155, 8.103, 23.019], [7.11, 9.858, 23.39], [5.884, 9.908, 19.612], [1.904, 4.606, 21.431], [5.191, 4.458, 18.089], [8.405, 8.104, 23.019], [9.554, 2.853, 23.44], [9.874, 1.104, 21.625], [2.623, 4.025, 17.293], [3.262, 9.598, 19.393], [4.301, 2.852, 23.444], [7.178, 4.121, 16.044], [3.388, 10.349, 14.508], [4.42, 2.802, 17.443], [7.111, 6.356, 23.392], [6.173, 1.57, 17.605], [5.953, 6.454, 19.89], [1.903, 8.104, 21.435], [0.491, 9.855, 21.916], [8.406, 1.104, 23.02], [1.322, 3.56, 14.737], [3.066, 6.365, 19.209], [0.21, 8.332, 17.891], [1.767, 0.679, 15.658], [3.383, 5.118, 13.148], [8.845, 10.416, 14.177], [10.001, 10.089, 18.452], [9.868, 3.006, 16.306], [5.38, 0.754, 14.485], [-0.015, 1.334, 14.474], [3.148, 8.249, 15.075], [4.297, 2.113, 12.825], [1.036, 9.118, 15.256], [1.563, 4.856, 16.042], [8.343, 6.187, 19.005], [0.975, 0.635, 17.714], [5.431, 9.402, 15.718], [6.884, 8.171, 15.85], [4.472, 2.776, 15.361], [4.371, 3.723, 13.796]]}, "notes_on_the_results": {"known_limit": "Where our DFT code holds a lanthanide's 4f shell in the core, it uses pslibrary's PAW files with an added f projector. That projector was set by agreement with VASP, so a repeat in VASP isn't wholly independent. "}, "run_times": ["melt and quench of 2 cells with the learned potential PET-MAD, 64 runs (164 atoms): 2,379 to 7,115 s each on 4 vCPUs (AMD EPYC, Intel Xeon).", "r²SCAN relaxation in our DFT code, 128 runs (164 atoms): 133 to 1,207 s each on 16 vCPUs (AMD EPYC, Intel Xeon).", "HSE06 single point in our DFT code, 4 runs (164 atoms): 446 to 975 s each on 16 vCPUs (AMD EPYC, Intel Xeon)."]}